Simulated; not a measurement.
{"formula": "ZnFeSi4O10", "space_group": "P4/ncc", "property": "orbital make-up of the electronic states", "method": {"name": "r²SCAN+U (U = 2.5 eV on Fe), with Löwdin's projections of the states", "program": "our DFT code", "known_error": "In our tests on eleven compounds of Cr to Ni, VASP's U, which acts on other orbitals than our DFT code's, gave the d states 1 to 9 points more of the valence edge, in one made the lowest empty state another band's, and moved the d states' centre up by up to 0.4 eV and the anion's p down by up to 0.6 in the five where those were compared, while another choice of orbitals often changes a share by 10 to 60% of itself."}, "notes": ["Our DFT code projects the states on free atoms' orbitals, made orthogonal by Löwdin's method, and our own script averages over energy, so counts and shares are approximate.", "A shell's centre is the mean energy of the middle 80% of its filled states, over all its element's atoms, and its marks are the means around their 10% and 90% points. Its count includes its share of the bonds, so a formally empty shell has one too.", "What a shell has below the lowest energy that is counted, as in the 2s bands of N, O and F, is left out, so its count can be short.", "In our tests against measurement (in arXiv:1505.05245 and arXiv:2007.11150), r²SCAN put the d states of Zn and Cd 1.6 to 3.2 eV too high.", "Energies are from the valence-band top, and states are counted down to −12 eV, or −17 for Zn 3d. A shell may have gaps between its marks, so its centre is a mean and needn't be a level. Weight in a distant band can pull a mark far out, and the centre too.", "The U lowers the filled states of the shell that it acts on and raises the empty ones, so these figures depend on its size.", "The shares of the highest filled and the lowest empty state are means over any states that are degenerate with them. Those within 0.3 eV can differ, since a flatter band nearby can outweigh that state.", "The rest of the states lies in shells that aren't named, such as most elements' outer s, or in no orbital, as between the atoms. At the lowest empty state it is so large that the named shells are a poor description. Most metals' empty p shells aren't projected on, so their neighbours' counts and shares take in part of that weight.", "The remaining notes are on the crystal's structure and ground state.", "In our tests on oxides, the gap in r²SCAN with a U missed measured ones by 0.5 eV on average, and was about as often too wide as too narrow.", "r²SCAN+U can choose the wrong magnetic order, or give one to a crystal that really has none."], "caution": "The crystal's structure or ground state is in some doubt; see the notes after the results.", "structure": {"origin_choice": 2, "cell": {"a": 7.228, "c": 14.781}, "sites": [["Zn", "4b", 0.75, 0.25, 0], ["Fe", "4c", 0.25, 0.25, 0.0658], ["Si", "16g", 0.0135, 0.5941, 0.145], ["O", "8f", 0.5649, 0.4351, 0.25], ["O", "16g", 0.0024, 0.1862, 0.8737], ["O", "16g", 0.0213, 0.6666, 0.4255]], "relaxed_in": "r²SCAN+U (U = 2.5 eV on Fe)", "starting_structure": "a calculated one from the Materials Project"}, "values": {"filled_shells": {"Zn 3d": {"electrons_per_atom": 10.0, "centre_eV": -5.11, "lower_mark_eV": -5.9, "upper_mark_eV": -3.1}, "Fe 3d": {"electrons_per_atom": 6.1, "centre_eV": -3.24, "lower_mark_eV": -5.7, "upper_mark_eV": -0.1}, "Si 3p": {"electrons_per_atom": 0.9, "centre_eV": -6.06, "lower_mark_eV": -8.6, "upper_mark_eV": -3.0}, "O 2p": {"electrons_per_atom": 5.2, "centre_eV": -4.08, "lower_mark_eV": -8.1, "upper_mark_eV": -1.7}}, "shares_within_0.3_eV_of_the_valence_band_top_percent": {"Fe 3d": 86, "O 2p": 4, "Si 3p": 1, "the rest": 9}, "shares_within_0.3_eV_of_the_conduction_band_bottom_percent": {"Fe 3d": 89, "O 2p": 4, "Si 3p": 1, "the rest": 6}, "shares_of_the_highest_filled_state_percent": {"Fe 3d": 86, "O 2p": 5, "the rest": 9}, "shares_of_the_lowest_empty_state_percent": {"Fe 3d": 3, "Si 3p": 2, "O 2p": 1, "the rest": 94}}, "ground_state": {"method": "r²SCAN+U", "program": "our DFT code", "energy_above_hull_meV_per_atom": 60, "magnetic_order": "antiferromagnetic", "kind_of_order_is_decided_in_this_method": false}, "notes_on_the_results": {"notes": ["The remaining notes are on the crystal's structure and ground state.", "The magnetic order is undecided, since the lowest states are too close to rank with confidence.", "The gap depends on the order: in r²SCAN+U and on the same k-points, another state, with a net moment of 2.0 μB per formula unit, has a gap that is 0.09 eV narrower.", "The electrons with a U may settle in several states, and this is the lowest that a search found in this cell."]}, "run_times": {"this_property": ["Our DFT code, r²SCAN+U single point with density of states (64 atoms, 48 k-points, 256-point k-mesh for the density of states, spin-polarised): 11 min on 16 vCPUs (Intel Xeon)."]}}